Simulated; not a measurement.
{"formula": "Ba2BiInSe5", "space_group": "Cmc2_1", "property": "self-trapping of a carrier as a small polaron", "of": {"carrier": "hole"}, "method": {"name": "r²SCAN+rVV10 supercell at one k-point, searched from several distortions in PBEsol, with the carrier's self-interaction avoided by taking its energy from an orbital of the distorted, neutral cell and its forces from a run with a twentieth of it, and corrected for the cell's size", "program": "VASP 6.6.1, with our DFT code for the permittivities, and pydefect 0.10.1 for the correction", "known_error": "In 34 cases in oxides and halides, of which only three were free holes, it agreed with measurement on whether a carrier traps itself."}, "notes": ["The values leave out spin–orbit coupling."], "caution": "The crystal's structure or ground state is in some doubt; see the notes after the results.", "values": {"trapping_energy_eV": 0.0}, "structure": {"cell": {"a": 4.325, "b": 19.093, "c": 13.23}, "sites": [["Ba", "4a", 0, 0.1134, 0], ["Ba", "4a", 0, 0.129, 0.3735], ["Bi", "4a", 0, 0.2163, 0.6632], ["In", "4a", 0, 0.442, 0.2438], ["Se", "4a", 0, 0.045, 0.6322], ["Se", "4a", 0, 0.2847, 0.0177], ["Se", "4a", 0, 0.3125, 0.32], ["Se", "4a", 0, 0.3585, 0.6843], ["Se", "4a", 0, 0.4957, 0.914]], "relaxed_in": "r²SCAN+rVV10", "starting_structure": "a measured one from the Crystallography Open Database"}, "ground_state": {"method": "r²SCAN+rVV10", "program": "our DFT code", "energy_above_hull_meV_per_atom": 0, "magnetic_order": "none"}, "notes_on_the_results": {"notes": ["The supercell has 54 atoms, and its images lie 11.5 Å apart. In that cell, at one mean-value k-point, away from Γ, VASP relaxed six starting distortions with PBEsol, and then with r²SCAN+rVV10 the two lowest that stayed localised and the likeliest that didn't. In r²SCAN+rVV10, at that k-point, the undistorted cell's highest filled orbital is 79% on Se and 17% on Bi, counting only what lies within spheres about the atoms. The hole's level is the energy of the highest filled orbital of the distorted, neutral cell.", "A localised hole is only metastable, and costs 0.26 eV more than a free one at the valence-band top. So the trapping energy is given as 0. Its level lies 0.48 eV above that edge, and the distortion costs 0.74 eV.", "The carrier is shared by two Se, which close from 3.87 to 3.31 Å and hold 36% and 34% of its orbital.", "These energies already include pydefect's correction for the cell's small size, mostly for the ions' polarisation beyond it. It lowers the hole's energy by 0.14 eV and deepens its level by 0.28 eV, but those parts depend on the supercell, and only the totals belong to the crystal. The correction uses a high-frequency permittivity of 6.9 to 8.3 by axis, and a static permittivity of 16 to 37 by axis.", "A starting distortion around a single atom was calculated for Se and Bi, and for no other element. A lower state may have been missed, since the starting structures covered three of the five sites of Se.", "The remaining notes are on the crystal's structure and ground state.", "Spin–orbit coupling narrows the gap in r²SCAN+rVV10 little, if at all. In our tests on such compounds of Pb, Bi or Po, that gap was typically 20 to 30% narrower than HSE06's, which may itself be too wide."]}, "run_times": {"this_property": ["Our DFT code, r²SCAN single point, 2 runs (18 atoms): 53 s (20 k-points) and 2.5 min (80 k-points) on 4 vCPUs (Intel Xeon).", "Our DFT code, r²SCAN single point with band energies (18 atoms, 20 k-points, bands at 48 k-points): 37 s on 16 vCPUs (AMD EPYC).", "Our DFT code, r²SCAN single point with band energies, 2 runs (18 atoms, 20 k-points): 70 s (bands at 6 k-points) and 79 s (bands at 10 k-points) on 4 vCPUs (Intel Xeon).", "Our DFT code, r²SCAN DFPT Γ-point phonons, permittivity and Born charges with their ground state (18 atoms, 40 k-points, further k-points of its own for the field's response): 18 min on 4 vCPUs (Intel Xeon 6975P-C).", "pydefect, finite-size charge corrections, 8 runs: 3 to 5 s each on 4 vCPUs, summing to 31 s."]}}